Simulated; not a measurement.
{"subject": "Diffusion of one Rh adatom on Ag(100)", "series": ["Adatoms on Ag(100), in which the adatom changes", "Rh adatoms on metals' fcc (100) faces, in which the substrate's metal changes"], "substrate": "The cell has Ag₈₀ and one adatom, in 11.53 × 11.53 Å at 90°, and is 23.7 Å high. It was cut from the fcc crystal (a = 4.077 Å in r²SCAN+rVV10), with close-packed rows along x, and its lowest 32 atoms are held. The clean slab was relaxed in each semilocal method, also from one random shake, which found nothing lower by over 0.02 eV. No other reconstruction was tried, whatever the real face does.", "method": {"r²SCAN+rVV10": "Plane-wave PAW in the DFT code, with a cutoff of 450 eV (the middle of a smooth one), 3 × 3 k-points centred on Γ, Gaussian smearing of 0.15 eV extrapolated to zero, and a dipole correction. Spin is collinear, with a free moment. Each site and saddle is converged to 0.03 eV/Å on DFT's own forces, and each saddle's DFT curvature along its path is negative or nearly zero, unless a doubt says otherwise. Forces had an SCF tolerance of 1e-6 eV an atom, which is looser than the default. Each energy had the default, and the program's search for lower electronic states.", "PBEsol": "Converged in the same way at its own lattice constant (-0.6%), with a cutoff of 420 eV. Its points began at r²SCAN+rVV10's, and it had no search of its own for other sites or paths.", "RPBE": "Converged in the same way at its own lattice constant (+3.3%), with a cutoff of 420 eV. Its points began at r²SCAN+rVV10's, and it had no search of its own for other sites or paths.", "search": "The learned potential PET-MAD-S v1.6.0, corrected to this case's 15 r²SCAN+rVV10 points, proposed the structures. From 4 unlike places it found 1 site and traced 1 path between sites, and 2 exchanges with one surface atom, of which DFT followed the lowest if it came within about 0.6 eV of the hops. Every energy here is DFT's, but which sites a saddle joins, and the stability of each point in other directions, rest on that corrected potential.", "left_out": "The energies have no zero-point or thermal part, and no spin–orbit coupling. The cell is neutral, and the surface has no defects but those named."}, "known_errors": ["Against 87 measured barriers on flat faces, mostly of metals, r²SCAN+rVV10's median error is 26% (0.08 eV), more often too high than too low, which misses our mark of 20%. Between cases that share an adatom or a substrate and differ by over 0.1 eV, it has the right order in 169 of 186 pairs, with a mean error of 47% of the mean difference. The measurements have errors too, and those of different laboratories sometimes differ severalfold. On the 67 that all three have, the median errors are 25% in r²SCAN+rVV10, 26% in PBEsol and 19% in RPBE.", "Against 26 measured adsorption energies of metal atoms, nearly all on metals, r²SCAN+rVV10's median error is 26% (0.53 eV; always guessing the measured median gives 15%), and it binds too strongly in 21. That misses our mark of 10%.", "A harder search from other starts, begun on another potential, was made for 24 random cases of this sort. It changed none of 31 barriers by over 0.03 eV, and 2 more had a value in only one of the searches. Rearranged structures are only met by chance, and it met one over 0.1 eV below the usual search's lowest in 1 of those cases. In one its lowest site was 1.6 eV (20%) higher.", "In 15 random cases on flat metals, two more layers with a finer k-mesh and more vacuum changed barriers by a mean of 0.01 eV (2% of their mean size) and at most 0.03 eV, and adsorption energies by a mean of 0.04 eV (1% or less of their mean size) and at most 0.14 eV. In 1 case the larger cell gave no barrier. In one more the two cells' lowest sites were unlike structures, 2.8 eV apart.", "In 11 random cases on flat metals, a wider cell changed barriers by a mean of 0.01 eV (3% of their mean size) and at most 0.07 eV, and adsorption energies by a mean of 0.04 eV (1% of their mean size) and at most 0.11 eV. In one more the two cells' lowest sites were unlike structures, 1.1 eV apart."], "meanings": "An adsorption energy is from the clean slab and the free atom, and is negative where the atom binds. A barrier for hopping is the highest saddle on the lowest route that was found from the adatom's lowest site to a copy of it, less that site's energy. A structure counts as rearranged, and not as a site, if an atom of the slab has left its place, or if the adatom lies over 2 Å below where it would touch the slab from above (by covalent radii). In an exchange the adatom takes a surface atom's place, and that atom becomes the adatom. Its barrier also counts from the lowest site.", "energies_eV": {"barrier for hopping, in the easiest direction": {"r²SCAN+rVV10": 0.894, "PBEsol": 1.107, "RPBE": 0.892}, "barrier for exchange with a surface atom": {"r²SCAN+rVV10": 0.515, "PBEsol": 0.546, "RPBE": 0.403}, "adsorption energy": {"r²SCAN+rVV10": -3.263, "PBEsol": -4.061, "RPBE": -2.769}}, "agreement_between_methods": ["The barrier for hopping spans 0.215 eV among these 3 methods, or 22% of their mean size.", "The adsorption energy spans 1.292 eV among these 3 methods, or 38% of their mean size.", "Of the easiest hop and exchange, exchange is lower in r²SCAN+rVV10, PBEsol and RPBE.", "They agree on the sign of each energy that more than one of them gives."], "rates_per_second": {"about": "At 25, 100, 250 and 400 °C, for crossing one copy of that saddle from the site that its barrier counts from, by transition-state theory with no tunnelling or recrossing. Every method takes r²SCAN+rVV10's prefactors, which treat the adatom alone, on a held slab, as a quantum harmonic oscillator. The prefactors haven't been checked against measurements, and an error of 0.1 eV in a barrier changes a rate 49-fold at 25 °C and 5.6-fold at 400 °C.", "hopping, in the easiest direction": {"prefactor": "3.2e12, 3.2e12, 3.2e12, 3.2e12 (from vibrations of 3.4, 3.5 and 3.8 THz at the site, and 3.3 and 4.2 THz across the saddle)", "r²SCAN+rVV10": "2.5e-3, 2.7e0, 7.8e3, 6.5e5", "PBEsol": "6.2e-7, 3.6e-3, 6.9e1, 1.6e4", "RPBE": "2.7e-3, 2.9e0, 8.2e3, 6.7e5", "fastest_over_slowest": "4.3e3, 8.0e2, 1.2e2, 41"}, "exchange with a surface atom": {"prefactor": "3.2e12, 3.2e12, 3.2e12, 3.2e12 (assumed to be that for hopping in the easiest direction, so these rates may be tenfold off or more)", "r²SCAN+rVV10": "6.3e3, 3.6e5, 3.5e7, 4.5e8", "PBEsol": "1.9e3, 1.4e5, 1.8e7, 2.6e8", "RPBE": "5.0e5, 1.2e7, 4.2e8, 3.1e9", "fastest_over_slowest": "2.6e2, 85, 24, 12"}}, "routes_in_r²SCAN+rVV10": {"barrier for hopping, in the easiest direction": "Routes of this height span the whole plane. On the corrected potential one of them has 1 move, of 2.9 Å, and advances by (2.9, 0.0) Å.", "barrier for exchange with a surface atom": "On the corrected potential the Ag atom that is pushed out ends 3.9 Å from where the adatom was."}, "sites_and_saddles_in_r²SCAN+rVV10": {"lowest site": {"place": "a fourfold hollow", "nearest_neighbours_A": "4 Ag at 2.62", "height_over_the_clean_slab's_outermost_atom_A": 1.51, "most_displaced_atom_of_the_slab": "Ag, by 0.12 Å", "adatom's_Bader_charge_e": -0.15, "adatom's_Hirshfeld_moment_muB": 0.8, "cell's_moment_muB": 0.83, "change_in_the_work_function_eV": -0.01, "atoms_around_the_adatom_A": "Rh 0.00 0.00 0.00; Ag -1.52 -1.51 -1.49; Ag 1.52 -1.51 -1.49; Ag 1.52 1.53 -1.49; Ag -1.52 1.53 -1.49; Ag 0.00 0.01 -3.41"}, "saddle of the hop": {"energy_over_the_lowest_site_eV": 0.894, "place": "a bridge", "nearest_neighbours_A": "2 Ag at 2.56", "height_over_the_clean_slab's_outermost_atom_A": 1.87, "most_displaced_atom_of_the_slab": "Ag, by 0.20 Å", "adatom's_Bader_charge_e": -0.04, "adatom's_Hirshfeld_moment_muB": 1.39, "cell's_moment_muB": 1.32, "change_in_the_work_function_eV": -0.13, "adatom's_rough_share_of_the_motion_along_the_path": 0.9, "atoms_around_the_adatom_A": "Rh 0.00 0.00 0.00; Ag 1.60 0.00 -1.99; Ag -1.60 0.00 -1.99; Ag 1.43 -2.82 -1.80; Ag -1.43 2.83 -1.80; Ag 1.43 2.83 -1.80; Ag -1.43 -2.82 -1.80; Ag 0.00 1.45 -3.88; Ag 0.00 -1.45 -3.88"}, "saddle of the exchange": {"energy_over_the_lowest_site_eV": 0.515, "nearest_neighbours_A": "3 Ag at 2.54, 1 Ag at 2.73, 1 Ag at 2.74", "height_over_the_clean_slab's_outermost_atom_A": 0.8, "most_displaced_atom_of_the_slab": "Ag, by 1.33 Å, with its neighbours 1 Rh at 2.54, 2 Ag at 2.60, 1 Ag at 2.82, 1 Ag at 2.94 Å", "adatom's_Bader_charge_e": -0.22, "adatom's_Hirshfeld_moment_muB": 0.0, "change_in_the_work_function_eV": 0.13, "adatom's_rough_share_of_the_motion_along_the_path": 0.5, "atoms_around_the_adatom_A": "Rh 0.00 0.00 0.00; Ag -1.80 -1.80 -0.07; Ag -1.19 2.10 -0.80; Ag 2.10 -1.19 -0.80; Ag 0.38 0.38 -2.68; Ag 1.86 1.86 -0.75; Ag -2.44 0.42 -2.70; Ag 0.42 -2.44 -2.70"}, "end of the exchange": {"nearest_neighbours_A": "1 Ag at 2.66, 1 Ag at 2.71, 3 Ag at 2.74, 2 Ag at 2.81, 2 Ag at 2.89", "height_over_the_clean_slab's_outermost_atom_A": -0.23, "most_displaced_atom_of_the_slab": "Ag, by 2.51 Å, with its neighbours 1 Rh at 2.66, 2 Ag at 2.73, 1 Ag at 2.82 Å", "place": "in the place of the atom that it pushed out", "adatom's_Bader_charge_e": -0.25, "adatom's_Hirshfeld_moment_muB": 0.0, "change_in_the_work_function_eV": -0.06, "atoms_around_the_adatom_A": "Rh 0.00 0.00 0.00; Ag -1.26 -1.26 1.97; Ag -1.44 -1.44 -1.80; Ag 1.47 -1.44 -1.81; Ag -1.44 1.47 -1.81; Ag 1.46 1.46 -1.81; Ag 2.80 0.01 0.23; Ag 0.01 2.80 0.23; Ag 0.08 -2.88 0.23; Ag -2.88 0.08 0.23; Ag 0.01 0.01 -3.82; Ag -2.85 -2.85 0.28; Ag 2.89 2.89 0.23; Ag 2.93 -2.87 0.23; Ag -2.87 2.93 0.23"}}, "clean_surface": {"work_function_eV": {"r²SCAN+rVV10": 4.29, "PBEsol": 4.39, "RPBE": 4.06}, "top_layer's_d_band_centre_from_the_Fermi_level_eV": {"r²SCAN+rVV10": {"Ag": -4.38}}}, "free_atom": {"moment_muB": {"r²SCAN+rVV10": 3.0, "PBEsol": 3.0, "RPBE": 3.0}}, "run_times": ["r²SCAN+rVV10 relaxation of a bulk metal in the DFT code (1 atoms): 8 s on 8 vCPUs (AMD EPYC).", "r²SCAN+rVV10 relaxation of a clean slab (80 atoms): 456 s on 16 vCPUs (AMD EPYC).", "search for sites and paths on the learned potential PET-MAD-S v1.6.0 (81 atoms): 131 s on 8 vCPUs (Intel Xeon).", "r²SCAN+rVV10 single points that steer the search in the DFT code, 3 runs (81 atoms): 23 to 33 s each on one H100.", "search for sites and paths on the learned potential PET-MAD-S v1.6.0, corrected to the DFT points so far, 2 runs (81 atoms): 159 to 387 s each on 8 vCPUs (AMD EPYC, Intel Xeon).", "r²SCAN+rVV10 points that settle a minimum, and its search for lower states, in the DFT code, 2 runs (81 atoms): 58 to 70 s each on one H100.", "r²SCAN+rVV10 points that settle a saddle, and its search for lower states, in the DFT code, 2 runs (81 atoms): 80 to 105 s each on one H100.", "r²SCAN+rVV10 single point of a clean slab, with the search for lower states, in the DFT code (80 atoms): 440 s on 16 vCPUs (AMD EPYC).", "r²SCAN+rVV10 states of a free atom in the DFT code (1 atoms): 35 s on 8 vCPUs (AMD EPYC).", "r²SCAN+rVV10 single points for the adatom's vibrations in the DFT code, 2 runs (81 atoms): 64 to 104 s each on one H100.", "PBEsol relaxation of a bulk metal in the DFT code (1 atoms): 8 s on 8 vCPUs (AMD EPYC).", "PBEsol relaxation of a clean slab, 2 runs (80 atoms): 26 to 237 s each on 16 vCPUs (AMD EPYC).", "PBEsol single point of a clean slab, with the search for lower states, in the DFT code (80 atoms): 247 s on 16 vCPUs (AMD EPYC).", "PBEsol states of a free atom in the DFT code (1 atoms): 15 s on 8 vCPUs (AMD EPYC).", "PBEsol points that settle a minimum, and its search for lower states, in the DFT code (81 atoms): 41 s on one H100.", "PBEsol points that settle a saddle, and its search for lower states, in the DFT code, 2 runs (81 atoms): 42 to 44 s each on one H100.", "RPBE relaxation of a bulk metal in the DFT code (1 atoms): 8 s on 8 vCPUs (AMD EPYC).", "RPBE relaxation of a clean slab, 2 runs (80 atoms): 24 to 261 s each on 16 vCPUs (AMD EPYC).", "RPBE single point of a clean slab, with the search for lower states, in the DFT code (80 atoms): 280 s on 16 vCPUs (AMD EPYC).", "RPBE states of a free atom in the DFT code (1 atoms): 13 s on 8 vCPUs (AMD EPYC).", "RPBE points that settle a minimum, and its search for lower states, in the DFT code (81 atoms): 42 s on one H100.", "RPBE points that settle a saddle, and its search for lower states, in the DFT code, 2 runs (81 atoms): 49 to 56 s each on one H100."]}